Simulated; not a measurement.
{"material": "amorphous SiO₂/largely crystalline HfO₂ with an oxide layer of 75% Li and 25% Y", "family": "dipole layers between amorphous silica and largely crystalline hafnia", "design": {"dopant": "Y", "codopant": "Li", "share": 75}, "added_cations_1e14_per_cm2": {"Li": 5.44, "Y": 1.81}, "method": "Learned potentials made this structure. NEP89 quenched the two films, and PET-MAD relaxed them, and then, with every mass set to 25 u, melted the middle of the stack at 5000 K, held it at 3200 K for 4.5 ps, cooled it to 1400 K in 9 ps and then to 100 K, and relaxed it. r²SCAN at 500 eV (PAW, Γ point, dipole correction) then relaxed it for up to 12 steps, towards 0.12 eV/Å. Atoms tagged 0 stayed where the potentials put them, and those tagged 2 moved as one body. The undoped stacks' and crystalline oxides' values were calculated beforehand in the DFT code, with the same PAW files. A threshold shift is the vacuum step of a blank, which is the same stack with a layer of HfO₂, less this stack's.", "check_against_measurements": "This method missed its check: for six elements, differences between mean shifts were 0.32 V off, where 0.25 was allowed and predicting no change gives 0.44. That supports a large change's direction, and not its size. The other quantities are unchecked. No measured shift was compared for Li. Measured with Y alone, in other stacks: −0.14 V for 0.1 nm of its oxide, and −0.22 V for 0.7 nm (Zheng et al., IEEE Transactions on Electron Devices, 2022).", "limits": "There is no silicon channel, gate metal or fixed charge, and the layer was put at the interface by hand. The potentials have no explicit long-range electrostatics. PET-MAD's energies favour large dipoles more than r²SCAN's do, so it probably exaggerates differences between layers. The slab's free faces can set its gap. The melt's height is fixed by an assumed volume for each oxide, which the added thickness mostly repeats.", "note": "This is one small glass. Its step scatters from glass to glass by 0.6 to 1.2 V, depending on the layer, so only the mean of many is a prediction. A state's shares are as the DFT code divides it among the atoms, and another division would give other shares.", "zero_of_the_shifts": "The blank only adds HfO₂ to HfO₂, which should shift nothing, yet its vacuum step lies 0.26 ± 0.05 V from that of the stack with no layer, for an unknown cause. So the zero of these shifts is unsure by about that much, and those from the blank were mostly more negative than the measured ones.", "threshold_shift_of_all_cells_V": {"mean": -0.751, "standard_error": 0.082, "cells": 127, "mean_from_the_stack_with_no_layer": -0.49}, "r2SCAN": {"vacuum_step_hafnia_less_silica_eV": -1.847, "slab_gap_eV": 4.169, "highest_filled_state_shares": {"O": 0.93, "Si": 0.04, "Hf": 0.0, "Li": 0.03, "Y": 0.0}, "lowest_empty_state_shares": {"O": 0.4, "Si": 0.0, "Hf": 0.6, "Li": 0.0, "Y": 0.0}, "threshold_shift_V": -0.097, "largest_force_left_eV_per_angstrom": 0.115, "dopants": {"Li": {"effective_coordination_number": 3.37, "oxygen_bond_angstrom": 1.965, "share_of_its_oxygens_on_Si": 0.62, "share_of_its_oxygens_on_Hf": 0.5}, "Y": {"effective_coordination_number": 5.56, "oxygen_bond_angstrom": 2.293, "share_of_its_oxygens_on_Si": 0.73, "share_of_its_oxygens_on_Hf": 0.55}}, "Si_O_Si_bridges": 41, "oxygens_on_one_Si": 14, "O_O_bonds": 0}, "structure_from_the_learned_potentials": {"cell_angstrom": [10.5, 10.5, 28.0], "elements": "O O O O O Si Si O Si Si Si Si O O O O O O Si O O O Si O Si Si O Si Si O O O O O O Si O O O O Si O O O O Si Si Si O O O Si Si Si O O O O O O O Si O O O Si O O Si Si O O Hf Hf O Hf Hf O Hf O O O O O Hf O O O O Hf O O Hf Hf Hf Hf Hf O Hf O O Hf Hf O O O O O O O O Hf O O Hf O Hf O O O O O Hf O O Hf O O O O O Hf O O O O Hf O Hf O O O Hf O Li Li Li O O O Li Y O O Y O Li Li", "tags": "11100010101011010011110001001100010111001110101101010011110111000111000021212112221112111112212111112221211122222222222121111112212221112112122211111111111111", "positions_angstrom": [[9.021, 9.683, 10.579], [10.3, 8.277, 8.704], [9.912, 2.068, 11.913], [3.056, 2.138, 5.317], [9.836, 2.84, 7.61], [6.588, 8.017, 8.567], [9.496, 5.957, 12.242], [6.633, 6.939, 7.362], [3.015, 8.236, 9.422], [5.746, 5.693, 6.875], [6.161, 2.008, 11.09], [9.728, 3.36, 6.056], [9.925, 6.702, 10.852], [3.395, 1.436, 13.868], [7.892, 8.933, 8.412], [1.058, 0.064, 12.16], [4.562, 0.267, 6.484], [6.863, 2.815, 7.55], [7.364, 6.626, 14.441], [0.217, 5.824, 13.307], [6.993, 0.746, 10.538], [6.297, 7.234, 9.941], [1.737, 2.535, 6.151], [1.404, 1.349, 7.227], [3.181, 6.99, 6.73], [0.343, 6.983, 9.545], [0.522, 5.616, 8.559], [4.098, 9.515, 7.351], [8.772, 3.093, 12.421], [2.542, 10.368, 15.507], [2.936, 9.624, 8.503], [5.341, 8.984, 8.24], [10.031, 4.957, 6.181], [9.061, 4.509, 11.71], [1.696, 6.51, 6.329], [0.836, 1.457, 11.357], [4.049, 8.483, 10.645], [4.066, 3.788, 12.983], [3.284, 7.019, 8.365], [5.412, 4.876, 8.236], [3.867, 0.029, 14.528], [0.63, 1.481, 9.724], [6.618, 8.113, 14.532], [1.871, 3.975, 6.919], [2.168, 2.359, 11.691], [6.883, 3.196, 5.955], [1.163, 6.641, 14.348], [3.585, 2.359, 12.526], [3.531, 8.483, 6.228], [0.66, 6.695, 15.917], [0.426, 2.668, 5.195], [5.464, 7.841, 11.219], [5.512, 3.273, 8.35], [0.095, 1.511, 8.182], [3.889, 6.794, 16.722], [5.065, 6.784, 12.329], [1.701, 7.663, 10.196], [7.193, 2.797, 12.074], [6.562, 4.777, 5.826], [6.505, 8.994, 11.701], [8.082, 0.034, 12.931], [9.254, 9.501, 8.966], [9.449, 0.382, 8.085], [4.343, 6.039, 6.15], [8.344, 2.953, 5.347], [7.681, 10.076, 11.427], [5.67, 2.957, 9.894], [4.791, 1.525, 11.776], [0.892, 5.282, 7.021], [4.426, 1.811, 6.108], [4.299, 2.592, 7.531], [5.72, 2.302, 5.26], [7.438, 1.805, 22.375], [0.372, 3.204, 18.643], [2.185, 0.662, 22.794], [0.461, 8.177, 18.726], [3.937, 1.812, 22.375], [5.743, 9.384, 19.151], [9.226, 0.044, 17.159], [2.182, 5.915, 22.802], [0.435, 3.065, 20.796], [9.185, 8.355, 22.744], [5.938, 6.882, 18.496], [5.355, 0.113, 15.285], [3.755, 3.138, 18.507], [5.69, 0.661, 22.798], [10.447, 1.205, 15.798], [6.738, 1.35, 18.5], [9.17, 4.273, 19.215], [7.455, 3.127, 18.68], [7.739, 3.849, 16.849], [0.433, 5.59, 20.988], [3.933, 7.065, 22.372], [2.396, 0.122, 17.534], [9.186, 9.723, 21.266], [7.397, 9.981, 14.695], [7.497, 8.062, 18.701], [5.597, 3.958, 19.028], [9.21, 2.817, 15.874], [9.285, 7.141, 18.226], [9.183, 5.913, 22.805], [0.434, 1.808, 22.375], [5.686, 9.726, 21.269], [3.911, 9.24, 13.582], [5.685, 5.917, 22.802], [2.18, 9.484, 19.194], [4.039, 9.339, 17.334], [2.133, 4.354, 19.054], [7.438, 0.34, 20.977], [5.684, 3.104, 22.749], [9.186, 3.1, 22.758], [2.184, 9.729, 21.266], [2.182, 8.356, 22.738], [0.434, 8.316, 20.785], [7.436, 7.062, 22.374], [0.434, 0.343, 20.98], [9.185, 4.472, 21.283], [7.444, 3.063, 20.796], [5.681, 8.358, 22.744], [9.226, 9.354, 15.256], [3.936, 8.317, 20.786], [0.182, 4.046, 16.818], [2.259, 5.667, 16.86], [0.558, 9.538, 17.224], [9.346, 1.912, 18.071], [5.724, 0.103, 17.441], [1.379, 8.124, 13.772], [7.44, 8.312, 20.788], [3.934, 5.59, 20.989], [2.071, 6.966, 18.479], [3.938, 0.343, 20.982], [5.685, 4.478, 21.28], [2.187, 3.103, 22.75], [8.9, 3.26, 14.017], [7.839, 1.093, 15.916], [7.4, 9.327, 17.085], [0.433, 7.064, 22.372], [8.216, 6.358, 15.757], [4.139, 7.808, 18.56], [9.184, 0.657, 22.796], [9.194, 9.575, 19.103], [7.437, 5.589, 20.988], [2.182, 4.476, 21.278], [3.937, 3.065, 20.793], [6.571, 5.269, 16.387], [5.48, 4.928, 12.742], [3.607, 4.014, 14.757], [4.139, 1.377, 17.621], [8.241, 6.635, 13.036], [6.062, 5.638, 14.519], [9.497, 7.598, 16.06], [0.606, 10.147, 14.296], [1.84, 1.828, 18.445], [2.569, 5.813, 14.653], [4.418, 7.242, 14.42], [3.441, 4.025, 16.756], [9.14, 5.457, 17.215], [2.386, 8.94, 12.221]]}, "structure_after_r2SCAN": {"cell_angstrom": [10.5, 10.5, 28.0], "elements": "O O O O O Si Si O Si Si Si Si O O O O O O Si O O O Si O Si Si O Si Si O O O O O O Si O O O O Si O O O O Si Si Si O O O Si Si Si O O O O O O O Si O O O Si O O Si Si O O Hf Hf O Hf Hf O Hf O O O O O Hf O O O O Hf O O Hf Hf Hf Hf Hf O Hf O O Hf Hf O O O O O O O O Hf O O Hf O Hf O O O O O Hf O O Hf O O O O O Hf O O O O Hf O Hf O O O Hf O Li Li Li O O O Li Y O O Y O Li Li", "tags": "11100010101011010011110001001100010111001110101101010011110111000111000021212112221112111112212111112221211122222222222121111112212221112112122211111111111111", "positions_angstrom": [[9.084, 9.652, 10.538], [10.325, 8.277, 8.604], [10.099, 2.061, 11.963], [3.056, 2.138, 5.317], [9.836, 2.84, 7.61], [6.588, 8.017, 8.567], [9.479, 5.983, 12.132], [6.633, 6.939, 7.362], [2.994, 8.236, 9.41], [5.746, 5.693, 6.875], [6.29, 2.019, 11.035], [9.728, 3.36, 6.056], [9.842, 6.786, 10.762], [3.531, 1.589, 13.842], [7.892, 8.933, 8.412], [1.197, 0.028, 12.098], [4.562, 0.267, 6.484], [6.863, 2.815, 7.55], [7.305, 6.62, 14.331], [0.196, 5.997, 13.207], [7.098, 0.772, 10.415], [6.271, 7.23, 9.932], [1.737, 2.535, 6.151], [1.404, 1.349, 7.227], [3.181, 6.99, 6.73], [0.329, 7.001, 9.497], [0.522, 5.616, 8.559], [4.098, 9.515, 7.351], [8.936, 3.118, 12.331], [2.63, 10.439, 15.371], [2.936, 9.624, 8.503], [5.341, 8.984, 8.24], [10.031, 4.957, 6.181], [9.258, 4.496, 11.566], [1.696, 6.51, 6.329], [0.971, 1.43, 11.314], [4.025, 8.519, 10.627], [4.148, 3.861, 12.783], [3.284, 7.019, 8.365], [5.412, 4.876, 8.236], [3.968, 0.136, 14.42], [0.654, 1.471, 9.708], [6.618, 8.131, 14.406], [1.871, 3.975, 6.919], [2.342, 2.29, 11.556], [6.883, 3.196, 5.955], [1.23, 6.644, 14.273], [3.732, 2.392, 12.423], [3.531, 8.483, 6.228], [0.682, 6.708, 15.824], [0.426, 2.668, 5.195], [5.457, 7.9, 11.186], [5.512, 3.273, 8.35], [0.095, 1.511, 8.182], [3.868, 6.736, 16.618], [5.038, 6.871, 12.309], [1.677, 7.666, 10.17], [7.376, 2.8, 11.955], [6.562, 4.777, 5.826], [6.52, 9.054, 11.606], [8.132, 0.058, 12.829], [9.277, 9.483, 8.92], [9.449, 0.382, 8.085], [4.343, 6.039, 6.15], [8.344, 2.953, 5.347], [7.733, 10.092, 11.333], [5.676, 2.962, 9.893], [4.98, 1.504, 11.81], [0.892, 5.282, 7.021], [4.426, 1.811, 6.108], [4.299, 2.592, 7.531], [5.72, 2.302, 5.26], [7.466, 1.765, 22.216], [0.415, 3.179, 18.506], [2.213, 0.621, 22.635], [0.485, 8.152, 18.555], [3.965, 1.772, 22.215], [5.764, 9.364, 19.006], [9.276, 0.043, 17.016], [2.21, 5.875, 22.643], [0.462, 3.025, 20.636], [9.213, 8.315, 22.584], [5.958, 6.885, 18.328], [5.442, 0.179, 15.202], [3.789, 3.107, 18.358], [5.718, 0.621, 22.638], [10.559, 1.204, 15.666], [6.873, 1.303, 18.288], [9.208, 4.249, 19.062], [7.503, 3.107, 18.516], [7.818, 3.836, 16.699], [0.46, 5.55, 20.828], [3.96, 7.025, 22.213], [2.432, 0.112, 17.395], [9.213, 9.683, 21.106], [7.449, 9.974, 14.576], [7.516, 8.048, 18.529], [5.642, 3.913, 18.869], [9.303, 2.805, 15.727], [9.3, 7.127, 18.077], [9.21, 5.873, 22.646], [0.462, 1.768, 22.216], [5.714, 9.686, 21.11], [4.047, 9.376, 13.448], [5.712, 5.877, 22.642], [2.223, 9.444, 19.034], [4.059, 9.289, 17.151], [2.171, 4.341, 18.899], [7.465, 0.3, 20.818], [5.712, 3.063, 22.59], [9.214, 3.06, 22.598], [2.212, 9.689, 21.106], [2.21, 8.316, 22.579], [0.462, 8.276, 20.626], [7.463, 7.022, 22.215], [0.462, 0.303, 20.82], [9.212, 4.432, 21.123], [7.472, 3.023, 20.637], [5.709, 8.317, 22.585], [9.284, 9.328, 15.109], [3.964, 8.277, 20.627], [0.284, 4.066, 16.694], [2.233, 5.576, 16.766], [0.61, 9.528, 17.058], [9.423, 1.906, 17.907], [5.749, 0.068, 17.329], [1.683, 8.107, 13.774], [7.468, 8.272, 20.628], [3.962, 5.549, 20.83], [2.068, 6.926, 18.36], [3.966, 0.303, 20.822], [5.713, 4.437, 21.12], [2.215, 3.062, 22.59], [9.008, 3.377, 13.912], [7.979, 1.112, 15.715], [7.438, 9.334, 16.914], [0.461, 7.024, 22.212], [8.192, 6.356, 15.625], [4.127, 7.775, 18.396], [9.212, 0.616, 22.636], [9.232, 9.56, 18.943], [7.465, 5.549, 20.829], [2.21, 4.436, 21.119], [3.965, 3.025, 20.633], [6.567, 5.191, 16.236], [5.478, 5.06, 12.63], [3.674, 4.03, 14.594], [4.188, 1.328, 17.547], [8.141, 6.526, 12.896], [5.979, 5.67, 14.456], [9.499, 7.573, 15.901], [0.691, 10.109, 14.219], [1.89, 1.809, 18.32], [2.561, 5.714, 14.564], [4.342, 7.327, 14.366], [3.481, 3.973, 16.62], [9.151, 5.438, 17.05], [2.582, 9.042, 12.164]]}, "run_times": ["melt and quench of 2 cells with the learned potential PET-MAD, 64 runs (158 atoms): 1,985 to 5,179 s each on 4 vCPUs (AMD EPYC, Intel Xeon).", "r²SCAN relaxation, 127 runs (158 atoms): 90 to 595 s each on 16 vCPUs (AMD EPYC, Intel Xeon).", "HSE06 single point, 4 runs (158 atoms): 403 to 1,016 s each on 16 vCPUs (AMD EPYC, Intel Xeon)."]}